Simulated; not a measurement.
{"formula": "LaTi2Al20", "space_group": "Fd-3m", "property": "relaxed structure and ground state", "method": {"name": "r²SCANh", "program": "dft", "in_general": "The crystal is relaxed with density functional theory in a plane-wave PAW code, using r²SCANh, a hybrid of r²SCAN with a tenth of exact exchange, with spin. DFT starts from a learned potential's guess (PET-MAD or PET-OMat) where that lies near the starting structure, and from the starting structure too where the guess goes far. A few collinear magnetic orders are tried wherever a moment survives, and the relaxation keeps the starting symmetry unless such an order lowers it. All this is at 0 K, for perfectly ordered crystals, without zero-point energy, spin–orbit coupling, a Hubbard U or long-range dispersion forces. Here r²SCAN relaxes each crystal first and searches its magnetic orders. r²SCANh then relaxes it again on a coarser k-mesh, and its energy is corrected to the usual mesh by the change that r²SCAN shows between the two. That leaves an error of about 2 meV per atom in an insulator, and up to 20 in a metal. Where both functionals give a crystal no moments and a gap of over 0.15 eV, and r²SCAN shows that the coarser mesh displaces its structure, that is corrected in the same way."}, "notes": ["r²SCANh began from r²SCAN's result, and ran on a coarser k-mesh. Its energy is corrected to the usual mesh by the change that r²SCAN shows between the two, which in a metal leaves it uncertain by 5 to 20 meV per atom."], "values": {"volume_Å3_per_atom": 17.04, "density_g_per_cm3": 3.28, "band_gap_eV": 0.0, "magnetic_order": "none"}, "structure": {"origin_choice": 2, "cell": {"a": 14.636}, "sites": [["La", "8a", 0.125, 0.125, 0.125], ["Ti", "16d", 0.5, 0.5, 0.5], ["Al", "16c", 0, 0, 0], ["Al", "48f", 0.4883, 0.125, 0.125], ["Al", "96g", 0.0589, 0.0589, 0.3259]], "relaxed_in": "r²SCANh", "starting_structure": "a measured one from the Crystallography Open Database", "before_relaxation": {"space_group": "Fd-3m", "origin_choice": 2, "cell": {"a": 14.771}, "sites": [["La", "8a", 0.125, 0.125, 0.125], ["Ti", "16d", 0.5, 0.5, 0.5], ["Al", "16c", 0, 0, 0], ["Al", "48f", 0.4871, 0.125, 0.125], ["Al", "96g", 0.0591, 0.0591, 0.3256]]}}, "measured": ["Measured at 298 K: a = 14.771 Å (Kangas et al., Journal of Solid State Chemistry, 2012; COD 1562862). The relaxed volume is 2.7% smaller. In the measured cell, the relaxed fractional coordinates put every atom within 0.02 Å of its measured place."], "notes_on_the_results": {"notes": ["Relaxed LaTi₂Al₂₀: space group Fd-3m, 46 atoms in the primitive cell, 17.04 Å³ per atom, 3.28 g/cm³", "Neighbours: La has 16 Al (4 at 3.17 and 12 at 3.24 Å). Ti has 12 Al (6 at 2.59 and 6 at 2.82 Å) [icosahedron]. Al1 has 12 Al at 3.13 Å and 2 La at 3.17 Å. Al2 has 2 Ti at 2.59 Å and 10 Al (2 at 2.74, 4 at 2.83 and 4 at 2.87 Å). Al3 has 10 Al at 2.73 to 3.13 Å, 1 Ti at 2.82 Å and 1 La at 3.24 Å.", "Formation energy: −0.267 eV per atom, from double hcp La (space group P6_3/mmc), hcp Ti (space group P6_3/mmc) and fcc Al (space group Fm-3m).", "Magnetism: no moments. No lower state with moments came from a search in r²SCAN, or from a start with high spins in r²SCANh.", "r²SCAN had relaxed the crystal to 17.10 Å³ per atom.", "Band gap (r²SCANh): none, so it is a metal."]}, "run_times": {"this_calculation": ["The learned potential PET-MAD, first guess at the structure, which DFT may not use (46 atoms): 7 s on 4 vCPUs (AMD EPYC).", "r²SCAN single point, 2 runs (46 atoms, 16 k-points): 11 s and 18 s (spin-polarised) on 4 vCPUs.", "r²SCAN single point, 2 runs (46 atoms, 5×5×5 k-mesh): 7 to 9 s each on 16 vCPUs (AMD EPYC).", "r²SCAN relaxation (46 atoms, 4×4×4 k-mesh, 4 steps): 13 s on 16 vCPUs (AMD EPYC).", "r²SCANh single point, 3 runs (46 atoms, 16 k-points): from 4.7 min to 9.9 min (spin-polarised) on 16 vCPUs (Intel Xeon), summing to 22 min.", "r²SCANh relaxation (46 atoms, 16 k-points, 4 steps): 9.1 min on 16 vCPUs (Intel Xeon).", "Together these used 8.4 vCPU-hours."]}}